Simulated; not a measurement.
{"formula": "SrAuZn2Si", "space_group": "Imm2", "property": "orbital make-up of the electronic states", "method": {"name": "r²SCAN, with Löwdin's projections of the states", "program": "our DFT code", "known_error": "In our tests on 61 crystals, our DFT code and VASP agreed within 0.05 eV on a centre and 1 point on a share nine times in ten, but another choice of orbitals often changes a share by 10 to 60% of itself, and typically moves a centre by 0.1 eV, or by 0.3 for an early metal's d and 0.7 for a metal's p."}, "notes": ["Our DFT code projects the states on free atoms' orbitals, made orthogonal by Löwdin's method, and our own script averages over energy, so counts and shares are approximate.", "A shell's centre is the mean energy of the middle 80% of its filled states, over all its element's atoms, and its marks are the means around their 10% and 90% points. Its count includes its share of the bonds, so a formally empty shell has one too.", "In our tests against measurement (in arXiv:1505.05245 and arXiv:2007.11150), r²SCAN put the d states of Zn and Cd 1.6 to 3.2 eV too high.", "Energies are from the Fermi level, and states are counted down to −12 eV, or −17 for Zn 3d and Si 3p. A shell may have gaps between its marks, so its centre is a mean and needn't be a level. Weight in a distant band can pull a mark far out, and the centre too.", "Densities of states are of both spins, and are converged to about 5%, except beside narrow peaks and in dips. Those at the Fermi level are averaged over about 0.1 eV, so beside a steep edge they take in its tail.", "The empty d shell of Sr is projected on for the shares, and not for the counts.", "The d shell of Sr is wide enough to take in part of the neighbours' states, so its weight at the Fermi level can be too high.", "These states are calculated without spin–orbit coupling, which would split Au 5d."], "caution": "Some of these results are doubtful; see the notes after them.", "structure": {"cell": {"a": 4.316, "b": 4.386, "c": 10.48}, "sites": [["Sr", "2a", 0, 0, 0], ["Au", "2b", 0, 0.5, 0.2572], ["Zn", "2a", 0, 0, 0.612], ["Zn", "2b", 0, 0.5, 0.7514], ["Si", "2a", 0, 0, 0.3765]], "relaxed_in": "r²SCAN", "starting_structure": "a calculated one from the Alexandria database"}, "values": {"filled_shells": {"Au 5d": {"electrons_per_atom": 9.7, "centre_eV": -5.05, "lower_mark_eV": -6.3, "upper_mark_eV": -3.5}, "Zn 3d": {"electrons_per_atom": 10.0, "centre_eV": -7.5, "lower_mark_eV": -7.8, "upper_mark_eV": -7.0}, "Si 3p": {"electrons_per_atom": 3.9, "centre_eV": -2.85, "lower_mark_eV": -6.4, "upper_mark_eV": -0.5}}, "states_at_the_fermi_level_per_eV_per_atom": 0.32, "mean_states_per_eV_per_atom_in_ranges_from_the_fermi_level": {"−1.5 to 0 eV": 0.42, "−0.3 to 0 eV": 0.38, "0 to 0.3 eV": 0.3, "0 to 1.5 eV": 0.29}, "shares_at_the_fermi_level_percent": {"Sr 4d": 31, "Si 3p": 22, "Au 5d": 5, "Zn 3d": 1, "the rest": 41}, "states_at_the_fermi_level_per_eV_per_atom_of_its_element": {"Sr 4d": 0.49, "Au 5d": 0.074, "Zn 3d": 0.009, "Si 3p": 0.35}}, "ground_state": {"method": "r²SCAN", "program": "our DFT code", "energy_above_hull_meV_per_atom": 63, "magnetic_order": "none"}, "notes_on_the_results": {"notes": ["Within 1.5 eV of the Fermi level the density of states, per eV and atom and averaged over about 0.1 eV, is highest (0.48) at −1.20 eV. Within 1.5 eV of the Fermi level it is lowest (0.24) at the upper end of that range.", "The rest of the states lies in shells that aren't named, such as most elements' outer s, or in no orbital, as between the atoms. At the Fermi level it is so large that the named shells are a poor description. Most metals' empty p shells aren't projected on, so their neighbours' counts and shares take in part of that weight."]}, "run_times": {"this_property": ["Our DFT code, r²SCAN single point with density of states, 2 runs (5 atoms, 9×9×9 k-mesh, 17×17×17 k-mesh for the density of states): 37 to 50 s each on 16 vCPUs (Intel Xeon).", "Of these, the runs added for the analysis of the shells (methods run: r²SCAN) used 9.9 vCPU-minutes.", "Of these, the runs added for the analysis of the Fermi level (methods run: r²SCAN) used 13 vCPU-minutes.", "A calculation may also rest on runs that weren't added for it."]}}